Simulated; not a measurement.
{"material": "CuAl with Ag on 1 of 10 Cu sites and Pb on 5 of 10 Al sites", "family": "alloyed compounds of solder joints and wire bonds", "design": {"compound": "CuAl", "pad_additive": "Ag", "pad_percent": 10, "solder_additive": "Pb", "solder_percent": 50}, "formula": "Cu9AgAl5Pb5", "started_from": "a measured structure of the plain compound (El-Boragy et al., Journal of the Less-Common Metals 29, 133, 1972; Crystallography Open Database 9017528)", "space_group_of_that_start": "C2/m", "method": "r²SCAN, at 0 K, with the cell and atoms relaxed and without spin–orbit coupling", "check_against_measurements": {"summary": "For plain compounds the change of volume passed its check against diffraction, where differences between two missed by 1.6 percentage points (root mean square, 106 crystals), or 2.1 for those of Fe and Co (19). So did an additive's effect on it in alloys without Fe or Co, missing by 0.8 in 10 series. The heat was compared with calorimetry on 52 crystals, and on 11 additions, whose effects it missed by 3.7 kJ for each mole of atoms, against a bar of 2.5, and the energy above rivals is unchecked.", "properties": {"change of volume": {"bar": "missed, with an error in an additive's effect of 1.01 percentage points in alloys with Fe or Co, the only ones that missed, against a bar of 1 and 1.7 for predicting no change", "least_change_taken_as_resolved": "2.2 percentage points"}, "heat of reaction": {"bar": "missed, with an error in a change of 11 kJ for each mole of atoms, against a bar of 8 and 27 for predicting no change", "least_change_taken_as_resolved": "11.1 kJ/mol of atoms"}}}, "warnings": "The compound is in the lowest of the ordered structures that were tried, which isn't always the one that is known, and it may form only when hot or under pressure. Most measured compounds of Cu, Ni, Fe and Co give out more heat than is calculated, so a positive heat needn't mean that one doesn't form. The rivals are the elements and a list of binary compounds, calculated in the same way, with no solid solutions or ternary compounds. Phonons aren't tested.", "volume_change_on_forming_from_the_solid_elements_percent": 1.26, "heat_of_formation_kJ_per_mole_of_atoms": 3.61, "energy_above_its_rivals_kJ_per_mole_of_atoms": 19.28, "rivals_lowest_mixture_by_shares_of_the_atoms": {"Ag": 0.05, "Pb": 0.25, "Cu9Al4": 0.52, "CuAl": 0.18}, "largest_move_of_an_atom_on_relaxing_angstrom": 1.75, "largest_strain_of_the_cells_shape_percent": 19.2, "passes_the_test_of_stability": false, "test_of_stability": "On relaxing, no atom moves by over 0.6 Å and the cell's shape strains by at most 12%. The crystal also lies at most 5 kJ for each mole of atoms above its rivals, or, if the compound without additives already lies above its own rivals, at most 5 kJ more than that.", "volume_cubic_angstrom_per_atom": 18.004, "density_g_per_cm3": 8.535, "structure_before_relaxing": {"cell_angstrom": [[6.9097, 0.0, 0.0], [2.8443, 6.2981, 0.0], [2.8676, 1.851, 8.2224]], "symbols": ["Ag", "Cu", "Cu", "Cu", "Cu", "Al", "Al", "Pb", "Pb", "Al", "Cu", "Cu", "Cu", "Cu", "Cu", "Al", "Pb", "Pb", "Pb", "Al"], "fractional_positions": [[0.0, 0.0, 0.0], [0.228, 0.554, 0.0545], [0.772, 0.446, 0.4455], [0.76, 0.728, 0.128], [0.24, 0.272, 0.372], [0.5, 0.5, 0.25], [0.543, 0.147, 0.0775], [0.457, 0.853, 0.4225], [0.013, 0.223, 0.191], [0.987, 0.777, 0.309], [0.0, -0.0, 0.5], [0.228, 0.554, 0.5545], [0.772, 0.446, 0.9455], [0.76, 0.728, 0.628], [0.24, 0.272, 0.872], [0.5, 0.5, 0.75], [0.543, 0.147, 0.5775], [0.457, 0.853, 0.9225], [0.013, 0.223, 0.691], [0.987, 0.777, 0.809]]}, "structure_after_relaxing": {"cell_angstrom": [[6.3382, 0.479, -0.0654], [3.0301, 7.4503, -0.5039], [2.6925, 1.7061, 7.741]], "symbols": ["Ag", "Cu", "Cu", "Cu", "Cu", "Al", "Al", "Pb", "Pb", "Al", "Cu", "Cu", "Cu", "Cu", "Cu", "Al", "Pb", "Pb", "Pb", "Al"], "fractional_positions": [[-0.15757, -0.0782, 0.05963], [0.28417, 0.63091, 0.0214], [0.74579, 0.50359, 0.43837], [0.93781, 0.5417, 0.12927], [0.20892, 0.35735, 0.33938], [0.51336, 0.53805, 0.23777], [0.4982, 0.27293, 0.05403], [0.47355, 0.93067, 0.39305], [-0.00764, 0.16798, 0.20581], [1.01271, 0.69984, 0.32628], [-0.17889, -0.13, 0.58073], [0.27258, 0.66784, 0.5159], [0.7499, 0.48231, 0.94092], [0.96549, 0.51726, 0.62938], [0.20529, 0.35077, 0.87746], [0.51685, 0.53805, 0.73577], [0.4994, 0.2466, 0.56489], [0.47353, 0.91229, 0.90651], [-0.02843, 0.15623, 0.72321], [1.01495, 0.69389, 0.82022]]}, "additives_sites": "One ordered arrangement, the lowest that the learned potential PET-MAD found on relaxing candidates. It also gave the starting volume.", "run_times": ["search of arrangements with the learned potential PET-MAD (20 atoms): 86 s on 16 vCPUs (AMD EPYC).", "r²SCAN relaxation of the cell (20 atoms): 3,807 s on 16 vCPUs (Intel Xeon).", "r²SCAN relaxation of the cell (20 atoms): 1,409 s on 60 vCPUs (Intel Xeon).", "r²SCAN bands in the DFT code (20 atoms): 55 s on 60 vCPUs (AMD EPYC)."]}